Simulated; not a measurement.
{"formula": "Hf2Co3Ga4", "space_group": "Fmmm", "property": "electric field gradients and quadrupole couplings", "method": {"name": "r²SCAN", "program": "dft", "known_error": "In our tests on 74 crystals, none a known magnet or with a U, 83 quadrupole couplings lay typically 10% from the measured ones, but small ones can be far off, and in four salts with nearly degenerate d orbitals Fe's Mössbauer splittings were mostly 1.6 to 3 times too large."}, "notes": ["The gradients are for atoms at rest. Vzz is the tensor's principal value of largest size. A coupling is the size of eQVzz/h, for the isotope's tabulated quadrupole moment Q (Stone, IAEA, INDC(NDS)-0833, 2021). A site's number counts its element's sites in the structure's order.", "Spin–orbit coupling is left out, which can move the gradients at and beside Hf. In our tests it moved some heavy elements' by next to nothing, and Bi's in Bi₂Se₃ by over half.", "The remaining notes are on the crystal's structure and ground state.", "r²SCAN puts the magnetic metals Cr, Fe and Co too low in energy beside many of their compounds, so one that has been made can seem unstable, most of all where that element is among its competing phases.", "r²SCAN can give a metal moments that are too large, or that the real one lacks, and can choose the wrong order."], "caution": "Some of these results are doubtful; see the notes after them.", "values": {"sites": {"Hf": {"Vzz_1e21_V_per_m2": 11.8, "asymmetry": 0.79, "isotope": "177Hf", "quadrupole_coupling_size_MHz": 958, "highest_NQR_line_MHz": 192}, "Co1": {"Vzz_1e21_V_per_m2": 2.63, "asymmetry": 0.24, "isotope": "59Co", "quadrupole_coupling_size_MHz": 26.7, "highest_NQR_line_MHz": 5.69}, "Co2": {"Vzz_1e21_V_per_m2": 1.53, "asymmetry": 0.64, "isotope": "59Co", "quadrupole_coupling_size_MHz": 15.5, "highest_NQR_line_MHz": 3.18}, "Ga": {"Vzz_1e21_V_per_m2": -6.21, "asymmetry": 0.55, "isotope": "69Ga", "quadrupole_coupling_size_MHz": 25.7, "highest_NQR_line_MHz": 13.5}}}, "structure": {"cell": {"a": 5.031, "b": 8.615, "c": 12.047}, "sites": [["Hf", "8i", 0, 0, 0.3794], ["Co", "4a", 0, 0, 0], ["Co", "8e", 0.25, 0.25, 0], ["Ga", "16m", 0, 0.1652, 0.1633]], "relaxed_in": "r²SCAN", "starting_structure": "a calculated one from the Alexandria database"}, "ground_state": {"method": "r²SCAN", "program": "dft", "energy_above_hull_meV_per_atom": 113, "magnetic_order": "antiferromagnetic"}, "notes_on_the_results": {"notes": ["By Löwdin's projections, Ga's p orbital along the axis of Vzz holds 0.87 electrons, and the two across it 0.76 each on average. These counts move charge from anions to cations, so they compare only between sites with like neighbours, and to about 0.03 electron. In our tests an imbalance of under 0.2 electron followed the gradient poorly.", "At Hf, Co1 and Co2, a coarser mesh of k-points may change the gradient by up to a quarter, or by 0.04 × 10²¹ V/m² where it is small.", "The gradients are those of the magnetic state, whose order, uneven filling of the orbitals or slight distortion can give a site a gradient or an asymmetry that the structure's symmetry forbids. Where it makes a site's atoms differ, the largest is given. Vzz runs from +1.14 to +1.53 at Co2. An NQR line leaves out the hyperfine field of that order, which would split it.", "The remaining notes are on the crystal's structure and ground state.", "In its magnetic order, a distortion shifts atoms by up to 0.02 Å, which is averaged out in the structure that is given."]}, "run_times": {"this_property": ["r²SCAN single point with electric field gradients (36 atoms, 224 k-points, spin-polarised): 12 min on 32 vCPUs (AMD EPYC).", "r²SCAN single point with electric field gradients (36 atoms, 120 k-points, spin-polarised): 22 min on 16 vCPUs (AMD EPYC).", "r²SCAN single point with electric field gradients, with its SCF unconverged (36 atoms, 120 k-points, spin-polarised): 24 min on 16 vCPUs (AMD EPYC).", "r²SCAN single point (36 atoms, 192 k-points, spin-polarised): 48 min on 16 vCPUs (AMD EPYC).", "Together these used 31 vCPU-hours."]}}